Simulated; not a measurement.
{"conductor": "Nb (bcc)", "boundary": "Σ43 (556)[1-10] symmetric tilt boundary", "disorientation_deg": 60.8, "series": ["The resistance of grain boundaries in Nb (bcc): symmetric tilt about [1-10]", "The resistance of the Σ43 (556)[1-10] symmetric tilt boundary in cubic conductors"], "method": "Landauer transmission at zero bias between two semi-infinite perfect crystals, from plane-wave PAW DFT in our DFT code, in r²SCAN, PBEsol and LAK (the meta-GGA of Lebeda, Aschebrock and Kümmel), all on one structure. The junction's potential comes from a slab of 134 atoms, with about 15 Å or more of each crystal, k-points that span 38 Å or more, a Gaussian smearing of 0.1 eV and no search for lower electronic states. Each crystal's potential comes from a bulk run of its own. The plane waves fade out smoothly around 330 eV in r²SCAN, 300 eV in PBEsol and 570 eV in LAK. The conductance per area, G, is averaged over the electrons' energies at 300 K, with the atoms at rest, and is summed over 150 inequivalent k-points in r²SCAN, which the program refined. With G₁ and G₂ the perfect crystals' ballistic conductances, the specific resistance is 1/G − (1/G₁ + 1/G₂)/2, a formula that takes the arriving electrons' directions to be randomised. 1 fΩ m² is 10⁻¹⁵ Ω m². In r²SCAN, PBEsol and LAK we left out the program's second self-consistent run, at 300 K and on refined k-points.", "structure_found_by": "The clean boundary is flat, ordered and at 0 K. 4,373 trials on interatomic potentials, ranked by the learned potential PET-MAD, proposed its forms. r²SCAN relaxed the best in a periodic bicrystal, whose boundaries are about 12 Å apart, and this is the lowest that ended soundly, or the simplest that ties with it. It was then set between two perfect crystals at r²SCAN's lattice, which were held at the offset of that bicrystal's grains, and r²SCAN relaxed the 18 Å between them again, in a slab with about 7 Å or more of each.", "tests": "On 15 ordered grain boundaries in 11 conductors, 25 Å of each crystal in the slab changed the resistance by at most 0.5%. Relaxing a region about 10 Å thicker around each of those boundaries changed its resistance by at most 2%. As a second code, SIESTA with TBtrans repeated 200 of our smaller ordered boundaries in PBEsol, on the same structures and by the same formula. Of those, 95 had a guest, and 183 were drawn at random. It gave no result on 2 more. Our DFT code's whole resistance differed from SIESTA's by a median 1.3%, and by at most 20%.", "lab_check": "This method missed its lab check. As a share of what measured polycrystals show for each boundary crossed, which is itself uncertain by up to twofold, the median resistance of clean coincidence boundaries was about 90% in Al, 20% in Cu and 20% in Ni. Against less certain measurements it was about 50% in Au and 80% in Mo. Aluminium's coherent twin resisted 9 times as much as in its one measurement, in each of two programs. Earlier studies by this method missed too, as real boundaries in bulk metals resisted more than the calculated ones.", "doubts": ["Some of these results are doubtful; see the notes after them."], "results": {"r²SCAN": {"specific_resistance_fOhm_m2": 0.472, "conductance_per_fOhm_m2": 0.9942, "perfect_crystal's_ballistic_conductance_per_fOhm_m2": 1.87, "percent_of_channels_reflected": 47.0, "program's_estimate_of_the_k_sum's_error_in_the_conductance_percent": 0.7}, "PBEsol": {"specific_resistance_fOhm_m2": 0.465, "conductance_per_fOhm_m2": 1.006, "perfect_crystal's_ballistic_conductance_per_fOhm_m2": 1.89, "percent_of_channels_reflected": 46.8, "program's_estimate_of_the_k_sum's_error_in_the_conductance_percent": 0.7}, "LAK": {"specific_resistance_fOhm_m2": 0.48, "conductance_per_fOhm_m2": 0.9793, "perfect_crystal's_ballistic_conductance_per_fOhm_m2": 1.85, "percent_of_channels_reflected": 47.0, "program's_estimate_of_the_k_sum's_error_in_the_conductance_percent": 0.6}}, "range_across_methods_as_percent_of_their_mean": 3.0, "resistivity_that_one_such_boundary_across_a_line_every_10_nm_would_add_uOhm_cm": {"r²SCAN": 4.72, "PBEsol": 4.65, "LAK": 4.8}, "copper_calculated_likewise": {"boundary": "Σ5 (210)[001] symmetric tilt boundary", "specific_resistance_fOhm_m2": {"r²SCAN": 0.142, "PBEsol": 0.14, "LAK": 0.146}, "this_boundary's_over_that": {"r²SCAN": 3.3, "PBEsol": 3.3, "LAK": 3.3}}, "the_boundary": {"about": "In r²SCAN, for the clean boundary in the periodic bicrystal. A bond joins atoms within 3.99 Å. An atom is disturbed if its neighbours lie, as a root mean square, over a tenth of the shortest bond from their places in either grain.", "lattice_constants_A": [3.303, 3.303, 3.303], "energy_J_m2": 1.303, "excess_volume_A3_per_A2": 0.11, "repeat's_area_A2": 50.6, "the_boundary's_plane_is": "no mirror or glide plane", "disturbed_atoms_per_nm2": 31.6, "net_bonds_missing_per_nm2": 7.9, "shortest_distances_A": {"bicrystal": {"Nb–Nb": 2.49}, "bulk": {"Nb–Nb": 2.86}}}, "its_electrons": {"method": "r²SCAN", "percent_reflected_at_0.15_eV_below_the_Fermi_level_at_it_and_0.15_eV_above": [49, 47, 46], "least_and_most_Bader_charge_e": {"between_the_crystals": {"Nb": [-0.27, 0.19]}, "in_the_lower_crystal": {"Nb": -0.01}}}, "structure": {"repeat_in_the_plane_A": [[4.6718, 0.0, 0.0], [0.0, 10.831, 0.0]], "lower_crystal": {"fills_the_heights_below_A": 3.327, "vectors_A": [[-4.6718, 0.0, 0.0], [0.0, -10.831, 0.0], [2.3359, -4.0301, 0.3562]], "atoms_A": [["Nb", 3.504, 1.735, 5.999]]}, "atoms_between_A": [["Nb", 1.168, 8.285, 3.497], ["Nb", 3.504, 4.248, 3.862], ["Nb", 1.168, 0.24, 4.208], ["Nb", 3.504, 7.015, 4.551], ["Nb", 1.168, 2.997, 4.944], ["Nb", 3.504, 9.799, 5.275], ["Nb", 1.168, 5.758, 5.642], ["Nb", 3.504, 1.746, 6.018], ["Nb", 1.168, 8.546, 6.343], ["Nb", 3.504, 4.487, 6.736], ["Nb", 1.168, 0.495, 7.041], ["Nb", 3.504, 7.289, 7.383], ["Nb", 1.168, 3.247, 7.836], ["Nb", 3.504, 10.038, 8.144], ["Nb", 1.168, 6.015, 8.43], ["Nb", 3.504, 2.053, 8.945], ["Nb", 1.168, 8.785, 9.213], ["Nb", 3.504, 4.789, 9.577], ["Nb", 1.168, 0.673, 9.709], ["Nb", 3.504, 7.631, 10.309], ["Nb", 1.168, 3.542, 10.764], ["Nb", 3.504, 10.379, 11.007], ["Nb", 1.168, 6.293, 11.058], ["Nb", 1.168, 1.098, 12.173], ["Nb", 1.168, 9.141, 12.218], ["Nb", 3.504, 5.271, 12.297], ["Nb", 3.504, 2.608, 12.694], ["Nb", 1.168, 6.673, 13.525], ["Nb", 3.504, 10.798, 13.705], ["Nb", 1.168, 3.894, 13.796], ["Nb", 3.504, 8.104, 14.097], ["Nb", 1.168, 1.291, 14.788], ["Nb", 3.504, 5.25, 15.028], ["Nb", 1.168, 9.324, 15.257], ["Nb", 3.504, 2.524, 15.748], ["Nb", 1.168, 6.594, 16.132], ["Nb", 3.504, 10.579, 16.46], ["Nb", 1.168, 3.795, 16.787], ["Nb", 3.504, 7.852, 17.12], ["Nb", 1.168, 1.026, 17.54], ["Nb", 3.504, 5.073, 17.841], ["Nb", 1.168, 9.09, 18.19], ["Nb", 3.504, 2.297, 18.585], ["Nb", 1.168, 6.33, 18.921], ["Nb", 3.504, 10.35, 19.285], ["Nb", 1.168, 3.565, 19.646], ["Nb", 3.504, 7.587, 20.009], ["Nb", 1.168, 0.782, 20.369], ["Nb", 3.504, 4.821, 20.708], ["Nb", 1.168, 8.841, 21.078]], "upper_crystal": {"fills_the_heights_above_A": 21.244, "vectors_A": [[4.6718, 0.0, 0.0], [0.0, 10.831, 0.0], [-2.3359, 4.0301, 0.3562]], "atoms_A": [["Nb", 1.168, 9.096, 18.216]]}}, "notes_on_the_results": {"doubts": ["A lower candidate was set aside, since its grains had distorted to their middles or its relaxation hadn't ended.", "In the transmission's longer slab r²SCAN leaves a force of 0.11 eV/Å on a relaxed atom."]}, "run_times": ["r²SCAN relaxation between two leads, in our DFT code (90 atoms): 226 s on 32 vCPUs (AMD EPYC 9755).", "r²SCAN transmission in our DFT code (134 atoms): 85 s on one H100.", "PBEsol transmission in our DFT code (134 atoms): 111 s on one H100.", "LAK transmission in our DFT code (134 atoms): 86 s on one H100."]}